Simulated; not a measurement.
{"formula": "SrFeNiAs2", "space_group": "I-4m2", "property": "phonon-limited electrical resistivity", "method": {"name": "Harmonic phonons and their coupling to each spin's electrons by linear response in PBEsol, without spin–orbit coupling, and then the Boltzmann equation with the spins held in the ground state's order, whose result our own script scales to the converged plasma energies", "program": "dft", "known_error": "It leaves out magnons and disorder of the spins, and in our tests it gave 0.24 to 0.79 times the measured resistivities of seven magnets that are ordered at 300 K, and Fe's current a polarisation of 21%, against 77% measured in a film (arXiv:2412.20531)."}, "notes": ["The mesh of phonons stands for a supercell 11 Å wide.", "The resistivity that is given without an axis is the inverse of the conductivity's mean over directions, any mean free path is a mean too, and each plasma energy a root mean square.", "Magnons and disorder of the spins are left out. They add to the resistivity and mix the two spins' currents, the more so the nearer the ordering temperature is, which isn't calculated here.", "A magnet's phonons are interpolated plainly, with no correction from the mesh for the Fermi surface, which can put λ a fifth or more off.", "These numbers are for spins that are held in order, which can itself make directions differ. If the real crystal orders only below 300 K, or not at all, then at 300 K its current isn't polarised, and any disordered moments may scatter more than the phonons do.", "It's in PBEsol since we don't run r²SCAN's linear response on magnets.", "The remaining notes are on the crystal's structure and ground state.", "r²SCAN can give a metal moments that are too large, or that the real one lacks, and can choose the wrong order."], "caution": "Some of these results are doubtful; see the notes after them.", "values": {"resistivity_300K_microohm_cm": 77, "principal_resistivity_300K_microohm_cm": [58, 70, 130], "current_weighted_mean_free_path_300K_nm": 3.3, "size_of_the_currents_spin_polarisation_percent": 0, "carriers_by_spin": {"each": {"plasma_energy_eV": 1.8, "states_at_fermi_level_per_eV_per_atom": 0.24, "electron_phonon_coupling_lambda": 0.42, "transport_electron_phonon_coupling": 0.44}}}, "structure": {"cell": {"a": 4.017, "c": 11.758}, "sites": [["Sr", "2a", 0, 0, 0], ["Fe", "2c", 0, 0.5, 0.25], ["Ni", "2d", 0, 0.5, 0.75], ["As", "4e", 0, 0, 0.3563]], "relaxed_in": "r²SCAN", "starting_structure": "a calculated one from the Open Quantum Materials Database"}, "ground_state": {"method": "r²SCAN", "program": "dft", "energy_above_hull_meV_per_atom": 0, "magnetic_order": "antiferromagnetic"}, "notes_on_the_results": {"notes": ["The values aren't for the structure given, but for the one to which it relaxes again in PBEsol, where its volume is 5.6% smaller. The moments within its atoms' spheres are 31% below the ground state's.", "The two spins conduct alike along every direction, so the current isn't polarised.", "Any mean free path isn't scaled to the converged plasma energies, and its convergence wasn't checked. With an eighth of the points on the mesh for the Fermi surface, the resistivity differs by up to 4%. For any spin that carries much of the current, the full mesh's density of states is within 3% of the converged one. The phonons' own mesh wasn't refined. At q = (0, 0, 1), q = (0.25, 0.25, 0.5), q = (0.25, −0.25, 0) and q = (0.5, 0, 0.5) in the reciprocal axes of the cell that is given, where a distortion would double the magnetic cell, the phonons are merely interpolated, so an instability there could be missed."]}, "run_times": {"this_property": ["PBEsol single point, 2 runs (10 atoms, spin-polarised): 7 s (48 k-points) and 28 s (504 k-points) on 4 vCPUs (AMD EPYC).", "PBEsol relaxation (10 atoms, 200 k-points, spin-polarised, 6 steps): 17 s on 16 vCPUs (Intel Xeon).", "PBEsol DFPT electron–phonon coupling with its ground state and Boltzmann resistivity (10 atoms, 162 k-points, 6-point q-mesh, 3,072-point fine k- and q-mesh, spin-polarised): 41 min on 60 vCPUs (Intel Xeon).", "Together these used 41 vCPU-hours."]}}